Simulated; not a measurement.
{"formula": "Zr3Mn2Fe", "space_group": "P4/mmm", "property": "relaxed structure and formation energy", "method": {"name": "r²SCAN", "program": "dft", "known_error": "On magnetic metals in our tests, it missed measured formation enthalpies by 0.08 eV per atom and volumes by 2% on average. Its competing phases and elements may have used any of our builds. Put on one zero, their energies agreed within 0.13 meV per atom in nine of ten, but about one magnetic run in fifty ended in another state."}, "notes": ["A learned potential took the relaxation's first steps, and DFT finished it. No distortion of lower symmetry was looked for, except any that an order of spins or orbitals brings, so the crystal may be unstable against one.", "The hull is built from a list of measured and predicted phases of these elements, in the same method. Most of those were relaxed by a learned potential and then loosely by DFT, which in a few left the potential's cell as it was.", "In our tests the cohesive energies of 22 transition metals missed by 0.4 eV per atom on average, and a compound carries its elements' errors in proportion.", "The states at the Fermi level are averaged over about 0.1 eV.", "A label such as Zr1 counts that element's sites, in the structure's order.", "The formation energy is relative to ω-Zr (lower in r²SCAN than its usual form), antiferromagnetic δ-Mn (lower in r²SCAN than its usual form) and ferromagnetic bcc Fe.", "Our list of phases has no other structure of this formula, so none was compared.", "r²SCAN puts the magnetic metals Cr, Fe and Co too low in energy beside many of their compounds, so one that has been made can seem unstable, most of all where that element is among its competing phases. In our tests, the formation energies of CoSb, Co₂P, Zr₂Co, HfCo₂, FeGe, FeSi and Cr₃Si lay about 0.1 to 0.2 eV per atom above measured ones, but those of Pt's alloys with Cr or Fe (CrPt₃, FePt, FePt₃ and Fe₃Pt) lay about as far below.", "r²SCAN can give a metal moments that are too large, or that the real one lacks, and can choose the wrong order.", "r²SCAN's large moments on Mn made several metals' volumes over 5% too large in our tests."], "values": {"formation_energy_eV_per_atom": -0.016, "energy_above_hull_meV_per_atom": 119, "cohesive_energy_eV_per_atom": 4.71, "band_gap_eV": 0.0, "states_at_fermi_level_per_eV_per_atom": 0.96, "unenhanced_sommerfeld_coefficient_mJ_per_K2_per_mol_of_atoms": 2.25, "density_g_per_cm3": 6.69, "volume_Å3_per_atom": 18.17, "magnetic_order": "ferrimagnetic", "kind_of_order_is_decided_in_this_method": true, "net_moment_μB_per_formula_unit": 6.04, "dimensions_of_bonding": 3, "is_polar": false, "nearest_neighbours_Å": {"Zr–Fe": 2.77, "Zr–Mn": 2.92}, "neighbours": {"Zr1": "8 Mn at 2.93 Å and 6 Zr (4 at 3.23 and 2 at 3.64 Å)", "Zr2": "4 Fe at 2.77 Å, 4 Mn at 2.92 Å and 6 Zr (1 at 3.14, 4 at 3.23 and 1 at 3.64 Å)", "Mn": "8 Zr (4 at 2.92 and 4 at 2.93 Å) and 4 Mn at 3.23 Å", "Fe": "8 Zr at 2.77 Å and 4 Fe at 3.23 Å"}, "shortest_distances_of_other_pairs_Å": {"Mn–Fe": 3.38}, "lowest_mixture_of_other_formulas": [{"formula": "ZrMn2", "space_group": "P6_3/mmc", "share_of_atoms": 0.5, "formation_energy_eV_per_atom": -0.171, "structure_is_from": "the Materials Project"}, {"formula": "ZrFe2", "space_group": "Fd-3m", "share_of_atoms": 0.25, "formation_energy_eV_per_atom": -0.199, "structure_is_from": "the Materials Project"}, {"formula": "Zr", "share_of_atoms": 0.25}], "energy_above_that_mixture_meV_per_atom": 119}, "structure": {"cell": {"a": 3.233, "c": 10.427}, "sites": [["Zr", "1a", 0, 0, 0], ["Zr", "2g", 0, 0, 0.3494], ["Mn", "2h", 0.5, 0.5, 0.1759], ["Fe", "1d", 0.5, 0.5, 0.5]], "relaxed_in": "r²SCAN", "before_relaxation": {"source": "a guess, made by putting other elements into a known structure and scaling its cell", "space_group": "P4/mmm", "cell": {"a": 3.205, "c": 9.355}, "sites": [["Zr", "1a", 0, 0, 0], ["Zr", "2g", 0, 0, 0.3337], ["Mn", "2h", 0.5, 0.5, 0.1746], ["Fe", "1d", 0.5, 0.5, 0.5]]}}, "run_times": {"relaxation_and_ground_state": ["The learned potential PET-OMat, first guess at the structure, which DFT may not use (6 atoms): 8 s on 4 vCPUs (AMD EPYC).", "r²SCAN single point, 10 runs (spin-polarised): from 12 s (6 atoms, 100 k-points) to 62 s (12 atoms, 243 k-points, light settings) on 4 vCPUs (AMD EPYC), summing to 6.5 min.", "r²SCAN relaxation, 5 runs (spin-polarised): from 11 s (6 atoms, 384 k-points, 4 steps) to 31 s (12 atoms, 180 k-points, 7 steps) on 16 vCPUs (AMD EPYC), summing to 1.7 min.", "r²SCAN single point, 20 runs (spin-polarised): from 15 s (6 atoms, 400 k-points, light settings) to 37 s (12 atoms, 288 k-points, light settings) on 4 vCPUs (AMD EPYC), summing to 8.3 min.", "r²SCAN single point, 6 runs (spin-polarised): from 14 s (12 atoms, 200 k-points, light settings) to 34 s (24 atoms, 128 k-points, light settings) on 16 vCPUs (AMD EPYC), summing to 1.9 min.", "r²SCAN single point with band energies (6 atoms, 968 k-points, bands at 205 k-points, spin-polarised): 14 s on 16 vCPUs (AMD EPYC).", "Together these used 2.0 vCPU-hours."]}}